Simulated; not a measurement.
{"formula": "Li2Ti2(PO4)3", "space_group": "Pbcn", "property": "orbital make-up of the electronic states", "method": {"name": "r²SCAN+U (U = 1.4 eV on Ti), with Löwdin's projections of the states", "program": "our DFT code", "known_error": "In our tests on eleven compounds of Cr to Ni, VASP's U, which acts on other orbitals than our DFT code's, gave the d states 1 to 9 points more of the valence edge, in one made the lowest empty state another band's, and moved the d states' centre up by up to 0.4 eV and the anion's p down by up to 0.6 in the five where those were compared, while another choice of orbitals often changes a share by 10 to 60% of itself."}, "notes": ["Our DFT code projects the states on free atoms' orbitals, made orthogonal by Löwdin's method, and our own script averages over energy, so counts and shares are approximate.", "A shell's centre is the mean energy of the middle 80% of its filled states, over all its element's atoms, and its marks are the means around their 10% and 90% points. Its count includes its share of the bonds, so a formally empty shell has one too.", "What a shell has below the lowest energy that is counted, as in the 2s bands of N, O and F, is left out, so its count can be short.", "Energies are from the valence-band top, and states are counted down to −12 eV. A shell may have gaps between its marks, so its centre is a mean and needn't be a level. Weight in a distant band can pull a mark far out, and the centre too.", "The U lowers the filled states of the shell that it acts on and raises the empty ones, so these figures depend on its size.", "The shares of the highest filled and the lowest empty state are means over any states that are degenerate with them. Those within 0.3 eV can differ, since a flatter band nearby can outweigh that state.", "The rest of the states lies in shells that aren't named, such as most elements' outer s, or in no orbital, as between the atoms. Most metals' empty p shells aren't projected on, so their neighbours' counts and shares take in part of that weight.", "The remaining notes are on the crystal's structure and ground state.", "r²SCAN+U can choose the wrong magnetic order, or give one to a crystal that really has none.", "A U can give moments to a compound with one d electron that really has none, as it does the metal SrVO₃, and VO₂, whose ions really pair."], "caution": "The crystal's structure or ground state is in some doubt; see the notes after the results.", "structure": {"cell": {"a": 12.077, "b": 8.62, "c": 8.664}, "sites": [["Li", "8d", 0.1834, 0.2154, 0.2234], ["Ti", "8d", 0.1124, 0.2533, 0.5378], ["P", "4c", 0, 0.4593, 0.25], ["P", "8d", 0.1465, 0.1048, 0.896], ["O", "8d", 0.0295, 0.1543, 0.9412], ["O", "8d", 0.0658, 0.4423, 0.6364], ["O", "8d", 0.0826, 0.3528, 0.3341], ["O", "8d", 0.1568, 0.0725, 0.3945], ["O", "8d", 0.1758, 0.1665, 0.7339], ["O", "8d", 0.2269, 0.1732, 0.0158]], "relaxed_in": "r²SCAN+U (U = 1.4 eV on Ti)", "starting_structure": "a measured one from the Crystallography Open Database"}, "values": {"filled_shells": {"Ti 3d": {"electrons_per_atom": 2.0, "centre_eV": -5.19, "lower_mark_eV": -9.3, "upper_mark_eV": -0.1}, "P 3p": {"electrons_per_atom": 1.0, "centre_eV": -7.89, "lower_mark_eV": -8.8, "upper_mark_eV": -5.2}, "O 2p": {"electrons_per_atom": 5.1, "centre_eV": -5.59, "lower_mark_eV": -9.0, "upper_mark_eV": -3.3}}, "shares_within_0.3_eV_of_the_valence_band_top_percent": {"Ti 3d": 84, "O 2p": 10, "P 3p": 2, "the rest": 4}, "shares_within_0.3_eV_of_the_conduction_band_bottom_percent": {"Ti 3d": 81, "O 2p": 16, "P 3p": 1, "the rest": 3}, "shares_of_the_highest_filled_state_percent": {"Ti 3d": 84, "O 2p": 11, "P 3p": 2, "the rest": 3}, "shares_of_the_lowest_empty_state_percent": {"Ti 3d": 82, "O 2p": 12, "P 3p": 1, "the rest": 4}, "other_spins_edge_below_the_valence_band_top_eV": 2.73, "other_spins_edge_above_the_conduction_band_bottom_eV": 1.28, "top_and_bottom_have_opposite_spins": false}, "ground_state": {"method": "r²SCAN+U", "program": "our DFT code", "energy_above_hull_meV_per_atom": 0, "magnetic_order": "ferromagnetic", "kind_of_order_is_decided_in_this_method": false}, "notes_on_the_results": {"notes": ["The remaining notes are on the crystal's structure and ground state.", "The magnetic order is undecided, since the lowest states are too close to rank with confidence.", "The electrons with a U may settle in several states, and this is the lowest that a search found in this cell."]}, "run_times": {"this_property": ["Our DFT code, r²SCAN+U single point with density of states (76 atoms, 48 k-points, 245-point k-mesh for the density of states, spin-polarised): 8.2 min on 16 vCPUs (AMD EPYC)."]}}